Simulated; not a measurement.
{"formula": "Zn4Si2O7(OH)2·H2O", "space_group": "Imm2", "property": "the bulk modulus, at the volume where the RPA's energy is least", "method": {"name": "the RPA on the bulk modulus, starting from the crystal as relaxed in r²SCAN", "program": "VASP 6.6.1; our DFT code", "by_quantity": ["bulk modulus: RPA"], "in_general": "Exact exchange plus correlation in the random-phase approximation (RPA), on r²SCAN's orbitals, at five volumes, without vibrations. The ground state's own method gives the curve's shape. Against measurements listed by Goldzak et al. (2022) and Levämäki et al. (2014), it missed on average by 2% for seven simple insulators, 4% for ten nonmagnetic transition metals and 7% for five soft metals. r²SCAN missed by 3, 8 and 6%. VASP gives the exchange and correlation energies, or our DFT code for a soft metal, and in a check the other repeats them. Our own scripts choose the cells, combine and extrapolate the runs, and fit the curve.", "caveats": ["The error is judged from the energies' scatter and their changes with the settings, and from the error of the volume, on which a modulus depends steeply. It leaves out the RPA's own error."]}, "notes": ["VASP calculated the energy by the RPA, with exact exchange, on r²SCAN's orbitals, at 9.40, 10.39, 11.49, 12.69 and 14.03 Å³ per atom. The cell's shape changes as it does under a slight pressure in r²SCAN. At each volume, r²SCAN relaxed the atoms.", "The error is judged from the energies' scatter and their changes with the settings, and from the error of the volume, on which a modulus depends steeply. It leaves out the RPA's own error. The calculations went as far as 27 k-points."], "structure": {"cell": {"a": 8.423, "b": 10.719, "c": 5.089}, "sites": [["Zn", "8e", 0.2029, 0.1623, 0], ["H", "4c", 0.3777, 0, 0.1736], ["H", "4c", 0.411, 0, 0.6482], ["Si", "4d", 0, 0.1465, 0.507], ["O", "2a", 0, 0, 0.5937], ["O", "2b", 0, 0.5, 0.027], ["O", "4c", 0.3041, 0, 0.0277], ["O", "4d", 0, 0.165, 0.1911], ["O", "8e", 0.1599, 0.2061, 0.6343]], "relaxed_in": "r²SCAN", "starting_structure": "a measured one from the Crystallography Open Database"}, "values": {"bulk_modulus_by_the_RPA_in_GPa": 86}, "notes_on_the_results": {"notes": ["Bulk modulus by the RPA: 86 ± 5 GPa, at zero pressure and without vibrations. That is at 11.62 Å³ per atom, where its energy is least.", "From the same cells r²SCAN gives 86 GPa, at its own 11.49 Å³ per atom, and 83 at the RPA's volume.", "At those volumes the RPA's energy lies 148, 38, 0, 24 and 101 meV per atom above the lowest of them, and r²SCAN's figures are 131, 32, 0, 29 and 113.", "r²SCAN's curve is scaled and tilted to fit the RPA's energies, which scatter about it by 1.4 meV per atom. The symmetry is kept, so nothing here tests whether the crystal is stable."], "on_the_method": {"uncertainty_of_the_calculation": {"bulk modulus": "4.3 GPa"}}}, "run_times": {"this_calculation": ["Our DFT code, r²SCAN relaxation in a fixed cell, 8 runs (20 atoms, 192 k-points): from 24 s (1 step) to 3.8 min (14 steps) on 16 vCPUs, summing to 11 min."]}}